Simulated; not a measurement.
{"formula": "InGaAl2S6", "space_group": "C2/c", "property": "refractive index and optical absorption", "method": {"name": "r²SCAN by independent particles, moved to HSE06's gap, without excitons, local fields, phonons or spin–orbit coupling", "program": "dft", "known_error": "In our tests on 54 crystals with direct gaps over 1.2 eV, it missed the refractive index measured below the gap by 3% on average, while Abbe numbers were about a quarter too high, and absorption near the edge was often only half the measured."}, "notes": ["The onsets share the error of HSE06's gap. In our tests on 150 semiconductors to which it gave 1 to 4 eV, HSE06 missed the measured gap by 0.3 eV on average, and was up to about 1 eV too narrow in ionic ones.", "The remaining notes are on the crystal's structure and ground state.", "The gap in r²SCAN is typically 20 to 30% too narrow, by our tests."], "values": {"refractive_index_at_long_wavelengths": 2.29, "electronic_permittivity": 5.23, "refractive_index_at_589_nm": 2.41, "refractive_index_at_589_nm_by_polarisation": {"along b": 2.32, "at 47° from c": 2.43, "at 21° from a": 2.47}, "birefringence_at_long_wavelengths": 0.137, "birefringence_at_589_nm": 0.152, "abbe_number": null, "onset_of_direct_absorption_at_1_per_μm_eV": 2.78, "onset_above_band_gap_eV": 0.34, "onset_of_direct_absorption_at_10_per_μm_eV": 3.99, "direct_absorption_at_589_nm_per_μm": 0, "efficiency_of_an_ideal_solar_cell_0.5_μm_thick_by_direct_absorption_percent": 6.7}, "structure": {"cell": {"a": 13.056, "b": 11.873, "c": 6.667, "beta": 116.07}, "sites": [["In", "4e", 0, 0.2271, 0.25], ["Ga", "4e", 0, 0.8191, 0.25], ["Al", "8f", 0.2023, 0.428, 0.2238], ["S", "8f", 0.104, 0.0941, 0.593], ["S", "8f", 0.1336, 0.2528, 0.0793], ["S", "8f", 0.1445, 0.4275, 0.4915]], "relaxed_in": "r²SCAN", "starting_structure": "a calculated one from the Alexandria database"}, "ground_state": {"method": "r²SCAN", "program": "dft", "energy_above_hull_meV_per_atom": 101, "magnetic_order": "none"}, "notes_on_the_results": {"notes": ["Every transition is moved up by 0.58 eV, which makes the least direct gap 2.61 eV, as in HSE06. The band gap in HSE06 is 2.44 eV, and without phonons nothing is absorbed between the two.", "The transition across r²SCAN's least direct gap, at Γ, is weak: its Kane energy 2|p|²/m is 0.53 eV, as a mean over polarisations. The first transition at that point whose mean Kane energy is 1 eV or more lies 1.02 eV higher.", "Some polarisation reaches 1 per μm at 2.67 eV, and at 3.13 eV all of them do, a spread of 0.46 eV. The first polarisation lies at 38° from a and the last at 29° from c, 73° apart.", "Up to 10 eV, the mean ε₂, smoothed by 0.1 eV, has peaks of 4.4 at 4.6 eV and 8.7 at 6.8 eV.", "The mean index rises by 0.1115 from 656 to 486 nm, for an Abbe number of 12.6, which doesn't count, since the crystal absorbs at or near those wavelengths.", "Sunlight (AM1.5G) offers 7.0 mA/cm² above the band gap of 2.44 eV, of which a film 500 nm thick on a mirror, with no reflection at its front, absorbs 3.4 by direct transitions. With only the radiative loss of a perfect absorber with that gap, a film's efficiency would be 6.7%."]}, "run_times": {"this_property": ["HSE06 single point with band energies (20 atoms, 24 k-points, bands at 5 k-points): 25 s on 16 vCPUs (AMD EPYC).", "r²SCAN single point with independent-particle optics (20 atoms, 40 k-points, 20-point k-mesh for the optics, 154 bands, k·p interpolation between the k-points): 69 s on 4 vCPUs (Intel Xeon).", "r²SCAN single point with independent-particle optics (20 atoms, 40 k-points, 1 k-point for the optics, 34 empty bands): 25 s on 4 vCPUs (Intel Xeon).", "Together these used 13 vCPU-minutes."]}}